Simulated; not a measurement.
{"formula": "K4O(NO2)2", "space_group": "Ccce", "property": "relaxed structure and formation energy", "method": {"name": "r²SCAN", "program": "dft", "known_error": "On oxides and halides in our tests, it missed measured formation enthalpies by 0.07 eV per atom and volumes by 1% on average. Its competing phases and elements may have used any of our builds. Put on one zero, their energies agreed within 0.13 meV per atom in nine of ten, but about one magnetic run in fifty ended in another state."}, "notes": ["A learned potential took the relaxation's first steps, and DFT finished it. No distortion of lower symmetry was looked for, except any that an order of spins or orbitals brings, so the crystal may be unstable against one.", "The hull is built from a list of measured and predicted phases of these elements, in the same method. Most of those were relaxed by a learned potential and then loosely by DFT, which in a few left the potential's cell as it was.", "A label such as K1 counts that element's sites, in the structure's order.", "The formation energy is relative to bcc K, N₂ molecules and O₂ molecules.", "The relaxed crystal is itself among the listed phases, one from the Materials Project."], "caution": "Some of these results are doubtful; see the notes after them.", "structure": {"origin_choice": 2, "cell": {"a": 7.29, "b": 15.813, "c": 7.215}, "sites": [["K", "8c", 0.25, 0.75, 0], ["K", "8f", 0, 0.0859, 0.25], ["N", "8f", 0, 0.6298, 0.25], ["O", "4a", 0, 0.25, 0.25], ["O", "16i", 0.1046, 0.0874, 0.6469]], "relaxed_in": "r²SCAN", "before_relaxation": {"source": "a calculated one from the Materials Project", "space_group": "Ccce", "origin_choice": 2, "cell": {"a": 7.286, "b": 15.801, "c": 7.205}, "sites": [["K", "8c", 0.25, 0.75, 0], ["K", "8f", 0, 0.0853, 0.25], ["N", "8f", 0, 0.63, 0.25], ["O", "4a", 0, 0.25, 0.25], ["O", "16i", 0.1061, 0.0871, 0.6469]]}}, "values": {"formation_energy_eV_per_atom": -1.036, "energy_above_hull_meV_per_atom": 42, "cohesive_energy_eV_per_atom": 3.51, "band_gap_eV": 0.21, "gap_is_direct": true, "least_direct_gap_eV": 0.21, "density_g_per_cm3": 2.11, "volume_Å3_per_atom": 18.9, "magnetic_order": "none", "dimensions_of_bonding": 3, "is_polar": false, "nearest_neighbours_Å": {"N–O": 1.26, "K–O": 2.56}, "neighbours": {"K1": "4 O (2 at 2.56 and 2 at 2.98 Å, the nearest two 180° apart) and 4 N at 3.19 Å", "K2": "7 O (1 at 2.59 and 6 at 2.94 to 2.98 Å)", "N": "2 O at 1.26 Å (116° apart) and 4 K at 3.19 Å", "O1": "6 K (4 at 2.56 and 2 at 2.59 Å)", "O2": "1 N at 1.26 Å and 4 K (1 at 2.94, 1 at 2.96 and 2 at 2.98 Å)"}, "shortest_distances_of_other_pairs_Å": {"K–K": 3.61}, "lowest_mixture_of_other_formulas": [{"formula": "K3NO4", "space_group": "Pnma", "share_of_atoms": 0.727, "formation_energy_eV_per_atom": -1.158, "structure_is_from": "the Materials Project"}, {"formula": "KNO", "space_group": "P2_1/c", "share_of_atoms": 0.273, "formation_energy_eV_per_atom": -0.866, "structure_is_by_analogy": true}], "energy_above_that_mixture_meV_per_atom": 42}, "notes_on_the_results": {"notes": ["With a gap as narrow as this crystal's, r²SCAN can put the wrong valley lowest, as it does in Ge.", "Learned potentials relaxed some other structures of this formula and put them higher, and DFT didn't calculate them, so one may still be lower. The nearest are in space groups C2/c and Immm, and are estimated to lie about 15 and 15 meV per atom higher.", "No moments survive from a start with parallel spins.", "The band gap is direct, at Γ.", "In r²SCAN, a gap as narrow as this crystal's is often half the real one, or less."]}, "run_times": {"relaxation_and_ground_state": ["The learned potential PET-MAD, first guess at the structure, which DFT may not use (22 atoms): 13 s on 4 vCPUs (Intel Xeon).", "r²SCAN single point, 4 runs (22 atoms): from 17 s (36 k-points, light settings) to 92 s (36 k-points, spin-polarised) on 4 vCPUs (Intel Xeon), summing to 3.0 min.", "r²SCAN relaxation (22 atoms, 48 k-points, 6 steps): 17 s on 16 vCPUs (Intel Xeon).", "r²SCAN single point with band energies, 2 runs (22 atoms, 72 k-points): 14 s (bands at 74 k-points) and 15 s (bands at 15 k-points) on 16 vCPUs (Intel Xeon).", "Together these used 25 vCPU-minutes."]}}